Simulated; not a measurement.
{"formula": "OsTe2", "space_group": "Pnnm", "property": "Seebeck coefficient against doping and temperature", "of": {"carriers": "electrons"}, "method": {"name": "Boltzmann equation at a constant relaxation time, on HSE06's bands with spin–orbit coupling, as our own script fitted them to its levels and r²SCAN's", "program": "The DFT code and BoltzTraP2 26.3.1", "known_error": "In our tests on 16 doped crystals with gaps under 1 eV in r²SCAN, it missed 66 measured coefficients by 20 μV/K in the median, and nine in ten by under 70."}, "notes": ["BoltzTraP2 interpolated the bands from 295 k-points that symmetry leaves distinct, and misses further points near the edges by about 2 meV.", "Each mass is that of one parabolic band with as many electrons and the same conductivity or Seebeck coefficient. Those are of the electrons alone, and count the undoped crystal's own among them.", "The values without an axis are for grains of all orientations side by side.", "While one sign of carrier conducts, the coefficient depends on how the relaxation time changes with energy, and not on its length. The second set of values has scattering in proportion to the density of states, which in doped crystals missed measurements by more, nearly always falling short, and sometimes had the wrong sign.", "Doping only moves the Fermi level in the static crystal's bands, which is crude at 10²¹ per cm³. Phonon drag and polarons are left out, and whether the crystal can be so doped or so heated isn't calculated."], "caution": "Some of these results are doubtful; see the notes after them.", "structure": {"cell": {"a": 5.32, "b": 6.436, "c": 4.072}, "sites": [["Os", "2a", 0, 0, 0], ["Te", "4g", 0.2224, 0.367, 0]], "relaxed_in": "r²SCAN", "starting_structure": "a calculated one from the Materials Cloud three-dimensional crystals database, as copied in the data set Massive Atomic Diversity"}, "values": {"net_doping_per_cm3": [1e+18, 1e+19, 1e+20, 1e+21], "seebeck_coefficient_microvolt_per_K": {"300 K": [-440, -248, -93, -38], "600 K": [-538, -342, -163, -80], "900 K": [-592, -411, -226, -117]}, "seebeck_coefficient_with_scattering_by_density_of_states_microvolt_per_K": {"300 K": [-381, -193, -50, 29], "600 K": [-474, -278, -104, 19], "900 K": [-520, -334, -148, -3]}, "seebeck_coefficient_by_axis_microvolt_per_K": {"a": {"300 K": [-439, -247, -95, -37], "600 K": [-541, -345, -166, -81], "900 K": [-595, -415, -230, -120]}, "b": {"300 K": [-433, -240, -80, -54], "600 K": [-523, -327, -148, -107], "900 K": [-580, -403, -223, -151]}, "c": {"300 K": [-446, -253, -98, -33], "600 K": [-545, -349, -168, -65], "900 K": [-596, -412, -225, -96]}}, "conductivity_over_relaxation_time_1e18_per_ohm_m_s": {"300 K": [0.065, 0.64, 5.8, 36], "600 K": [0.058, 0.57, 5.3, 35], "900 K": [0.051, 0.49, 4.7, 32]}, "conductivity_over_relaxation_time_by_axis_1e18_per_ohm_m_s": {"a": {"300 K": [0.074, 0.72, 6.6, 42], "600 K": [0.066, 0.65, 6.1, 41], "900 K": [0.059, 0.57, 5.4, 38]}, "b": {"300 K": [0.049, 0.48, 4.0, 19], "600 K": [0.04, 0.39, 3.4, 20], "900 K": [0.033, 0.32, 2.9, 20]}, "c": {"300 K": [0.072, 0.72, 6.8, 47], "600 K": [0.067, 0.67, 6.4, 43], "900 K": [0.061, 0.59, 5.6, 38]}}, "undoped_seebeck_coefficient_microvolt_per_K": {"600 K": -77, "900 K": -90}, "undoped_seebeck_coefficient_with_scattering_by_density_of_states_microvolt_per_K": {"600 K": -158, "900 K": -189}, "undoped_seebeck_coefficient_by_axis_microvolt_per_K": {"a": {"600 K": -13, "900 K": -89}, "b": {"600 K": -44, "900 K": 18}, "c": {"600 K": -169, "900 K": -163}}, "undoped_conductivity_over_relaxation_time_1e18_per_ohm_m_s": {"600 K": 0.00017, "900 K": 0.0099}, "undoped_conductivity_over_relaxation_time_by_axis_1e18_per_ohm_m_s": {"a": {"600 K": 0.0002, "900 K": 0.012}, "b": {"600 K": 0.00012, "900 K": 0.0071}, "c": {"600 K": 0.00018, "900 K": 0.011}}, "undoped_carriers_of_each_sign_per_cm3": {"600 K": 1600000000000000.0, "900 K": 1.1e+17}, "fermi_level_above_the_conduction_band_bottom_eV": {"300 K": [-0.07, 0.0, 0.1, 0.39], "600 K": [-0.19, -0.07, 0.08, 0.36], "900 K": [-0.35, -0.17, 0.03, 0.31]}, "conductivity_mass_in_electron_masses": {"300 K": [0.43, 0.44, 0.49, 0.78], "600 K": [0.49, 0.49, 0.53, 0.81], "900 K": [0.57, 0.57, 0.61, 0.88]}, "seebeck_mass_in_electron_masses": {"300 K": [0.66, 0.67, 0.71, 1.3], "600 K": [0.71, 0.71, 0.75, 1.4], "900 K": [0.81, 0.82, 0.86, 1.5]}, "highest_power_factor_over_relaxation_time_1e10_W_per_m_K2_s": {"300 K": 5.3, "600 K": 22, "900 K": 44}, "doping_at_that_power_factor_per_cm3": {"300 K": 1e+21, "600 K": 1e+21, "900 K": 1e+21}, "seebeck_coefficient_at_that_power_factor_microvolt_per_K": {"300 K": -38, "600 K": -80, "900 K": -117}, "with_a_coefficient_of_at_least_100_microvolt_per_K": {"highest_power_factor_over_relaxation_time_1e10_W_per_m_K2_s": {"300 K": 5.2, "600 K": 15}, "doping_at_that_power_factor_per_cm3": {"300 K": 5e+19, "600 K": 2e+20}, "seebeck_coefficient_at_that_power_factor_microvolt_per_K": {"300 K": -133, "600 K": -134}}, "gap_of_these_bands_eV": 1.07}, "ground_state": {"method": "r²SCAN", "program": "dft", "energy_above_hull_meV_per_atom": 0, "magnetic_order": "none"}, "notes_on_the_results": {"notes": ["The bands are r²SCAN's, corrected by a fit to HSE06's own levels at 56 k-points. Near the edges the fit misses a point that is left out of it by about 10 meV, on average.", "The bands have a gap of 1.07 eV, against a gap of 0.72 eV in r²SCAN with spin–orbit coupling.", "Within 0.3 eV of their bottom, the conduction bands have minima at a point near k = (0, 0.27, 0) (2 valleys). Here k is in the reciprocal axes of the conventional cell. Valleys with a barrier of under 15 meV between them count as one.", "The undoped crystal's own electrons and holes change the coefficient by 10 μV/K or more up to 10¹⁸ per cm³ at 900 K, and the second set's often at heavier doping and lower temperature too. Those values hang on the gap, and on giving electrons and holes the same relaxation time.", "The undoped values hang on the gap, and the coefficient above all on the assumption that electrons and holes have the same relaxation time. At 600 K they hold only for a perfect crystal, since a real one's defects can outnumber so few carriers. At 300 K the gap is too wide for the sums to give them.", "The highest power factor is sought among the dopings of 10¹⁷ to 10²¹ per cm³ that give the coefficient the carriers' own sign, and leave the Fermi level within 0.5 eV of the gap. At 300, 600 and 900 K it is still rising at one of those limits. At 300 and 600 K its coefficient is under 100 μV/K in size, so the carriers' own conduction of heat would leave a poor thermoelectric.", "The remaining notes are on the crystal's structure and ground state.", "Without spin–orbit coupling, a narrow gap in r²SCAN of a compound of Sb, Te, Hg or Tl can be too wide as well as too narrow."]}, "run_times": {"this_property": ["r²SCAN+SOC single point with band energies, 4 runs (6 atoms, 120 k-points): from 12 s (bands at 60 k-points) to 17 s (bands at 143 k-points) on 16 vCPUs (AMD EPYC), summing to 58 s.", "r²SCAN+SOC single point with band energies (6 atoms, 120 k-points, bands at 12 k-points): 17 s on 4 vCPUs (AMD EPYC).", "Gaussian-process model of a hybrid's correction to the bands, 4 runs: 1 to 2 s each on 4 vCPUs (AMD EPYC), summing to 6 s.", "HSE06+SOC single point with band energies, 3 runs (6 atoms, 36 k-points, light settings): from 45 s (bands at 13 k-points) to 60 s (bands at 18 k-points) on 16 vCPUs (AMD EPYC), summing to 2.6 min.", "BoltzTraP2, band interpolation and Boltzmann transport (6 atoms, 6 bands, 295 irreducible k-points): 5 s on 4 vCPUs (AMD EPYC).", "BoltzTraP2, band interpolation and search for valleys (6 atoms, 6 bands, 295 irreducible k-points): 3 s on 4 vCPUs (AMD EPYC).", "Together these used 60 vCPU-minutes."]}}